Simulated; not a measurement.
{"what": "The passage of one H₂O molecule from the gas through monolayer 1H-MoS₂ with a vacancy of one Mo and three of its S neighbours (cut from the upper face).", "series": ["Gases through monolayer 1H-MoS₂ with a vacancy of one Mo and three of its S neighbours (cut from the upper face) (the gas changes)", "H₂O through openings in monolayer 1H-MoS₂ (the opening changes)"], "method": "Plane-wave PAW DFT in VASP 6.6.1, with Gaussian smearing of 0.01 eV, and a correction of the energy for the cell's dipole. Structures, and every value that names no other method, are from r²SCAN+rVV10 on Γ alone, at its own lattice constant. Structures, paths and vibrations are on quicker settings (450 eV, coarser grids and softer datasets), and the values under energies are single points at 500 eV. At each minimum and top the next lower total moment was tried too. So was the next higher, if the free guest and the empty sheet have that much, if moments were opposed, or if the gap for turning a spin was under 1.2 eV. Where a low-lying state had two or more unpaired electrons on separate atoms, one start with those opposed was tried as well. The values of HSE06+D3(BJ), rev-vdW-DF2, RPBE+D3(0) are single points at those structures, from r²SCAN+rVV10's lowest spin state and any of another total within 0.4 eV, and not their own minima or saddles. D3 is added by the library dftd3, with no three-body term. Each value under energies includes the change that r²SCAN+rVV10 gave on a shifted 2×2 k-mesh. The periodic cell is neutral, with one guest, and the sheet free-standing, with no substrate or field. Spin is collinear, with no spin–orbit coupling. Energies are static, with no zero-point or thermal terms, except where they say so.", "search": "The learned potential PET-MAD-S 1.6 proposed the structures. It relaxed the gas from 36 random places and turns within the sheet, each at a fixed height and within 2.0 Å of the defect's middle, and from ten above it. From 5 of the lowest of those in which the gas and the sheet stayed whole, it pulled the gas out to both sides, which gave 4 whole ways through. r²SCAN+rVV10 followed the lowest 2 unlike ones from end to end, by our own optimiser: each image was relaxed across the path, with a spring to its proposed place, and the saddles of any highest humps were then converged with no spring. A saddle's order was tested only in the gas's own vibrations. Minima were relaxed in r²SCAN+rVV10 with every atom free and the cell fixed. No way was tried on which the gas comes out in pieces or changes atoms with the sheet, and reactions weren't searched for, so a lower route or minimum may exist.", "lab_check": "This kind missed four of its five marks against measurements, in r²SCAN+rVV10, one of them only for want of two rates. The barriers out of bilayer silica's cage for Ar, Kr and Xe are 1% under, 11% over and 22% over those that we infer from release temperatures on Ru (Zhong et al., Adv. Funct. Mater. 29, 1806583), so their rise from Ar to Xe is 57% too steep. Ten wells on graphene are 19% deeper in all than values scaled from graphite's, and neon's twice as deep. Three wells' heights are within 4%. Of twelve measured limits on rates through perfect sheets, ten are met, and for two we have no rate. We found no measured barrier for a known vacancy, boundary or hole, so those are unchecked.", "known_errors": "The search can miss a lower path or minimum. Eight random cases were searched again, harder and from another seed: seven gave the same within 2 meV, and one a top 16% higher. In cells 1.8 times as large, three cases on graphene and h-BN had tops and wells within 7%. The other functionals are at the main one's lattice constant, so part of their spread is strain. In graphene and h-BN, RPBE gains about 0.8 eV for each Å by which the sheet's bonds lengthen in all, which can be most of a low barrier, and rev-vdW-DF2 a third of that. On the chalcogenides that turns the relaxations' noise into up to 0.01 eV, or all of helium's well. ", "definitions": "Energies count from the free, relaxed gas and the empty sheet, unless they say otherwise. The path runs from above the sheet to below it. A height is that of the gas's centre of mass over the sheet's middle plane, as that lies about the opening. A well is a minimum in which the gas is whole, and none of its atoms lies within 1.2 times their covalent radii's sum of one of the sheet's. A minimum that fails that test counts as bonded, but for a noble gas's. The energy that is simply called the well's is that of the lowest before the path's first hump, or where the faces are alike, of any deeper one after its last, whose mirror image would come first. One within the opening is any between the first and last humps, and can lie outside the sheet. The contacts are the shortest, and the tightest for the atoms' covalent radii, and needn't be whole shells. An element's widening is the mean move, away from the gas and within the sheet's plane, of its atom that is nearest to the gas and any up to 0.3 Å further. A tilt is the angle of the line from its O to the mean of its H from the upward normal.", "doubts": ["Some of these results are doubtful; see the notes after them."], "empty_sheet": {"cell": "Mo26S51", "lattice_constant_A": 3.176, "faces_are_alike": false, "widest_straight_channel_radius_to_the_nuclei_A": 1.73, "cell_moment_muB": 0, "gap_between_the_cells_levels_at_Γ_eV": {"r²SCAN+rVV10": 0.98, "HSE06+D3(BJ)": 1.43}, "about": "It was relaxed from the lowest form that an earlier search, in our DFT code, had found from starts near the plain cut. One whose atoms have hopped to other sites could be lower.", "largest_move_as_the_opening_relaxed_A": 2.44, "rebuilt": "The form that is used here has moved one S from a height of -1.6 to 0.8 Å."}, "free_gas": {"bonds_A": ["O–H 0.964", "O–H 0.964"], "moment_muB": 0}, "outcome": "The gas bonds to the opening on its way, so it may stay there, and block it or react further, instead of passing. The search met a minimum in which the gas has broken, 1.44 eV under the free gas in r²SCAN+rVV10, which includes any change in the sheet's own form. The barrier to that wasn't calculated.", "energies": {"top_over_the_free_gas_eV": {"r²SCAN+rVV10": 1.68, "HSE06+D3(BJ)": 1.53, "rev-vdW-DF2": 1.82, "RPBE+D3(0)": 2.14}, "bonded_minimum_over_the_free_gas_eV": {"r²SCAN+rVV10": -1.44, "HSE06+D3(BJ)": -1.42, "rev-vdW-DF2": -1.29, "RPBE+D3(0)": -1.0}}, "the_gas's_vibrations_per_cm": {"about": "Harmonic, with the sheet held still, and negative where imaginary. Those under about 100 are within the noise.", "free": [1612, 3812, 3924], "at_the_top": [264, 469, 506, 608, 646, 1427, 2882, 3449], "along_the_path": -195}, "what_zero_point_energy_would_add_to_the_top_eV": 0.056, "bonded_minimum": {"height_A": 0.87, "from_the_axis_A": 1.88, "tilt_degrees": 138, "own_bonds_A": ["O–H 0.979", "O–H 2.962"], "closest_contacts_A": ["O to Mo 2.11", "O to Mo 2.11", "H to S 1.36"], "bader_charge_e": -0.54, "largest_move_of_a_sheet_atom_A": 0.8, "cell_moment_muB": 0, "gap_between_the_cells_levels_at_Γ_eV": {"r²SCAN+rVV10": 1.08, "HSE06+D3(BJ)": 1.55}}, "top_of_the_path": {"height_A": -0.73, "from_the_axis_A": 1.16, "tilt_degrees": 103, "own_bonds_A": ["O–H 0.981", "O–H 1.006"], "closest_contacts_A": ["H to S 1.90", "O to Mo 2.17"], "bader_charge_e": -0.04, "widening_A": {"S": 0.57, "Mo": 0.07}, "largest_move_of_a_sheet_atom_A": 1.06, "cell_moment_muB": 0, "largest_opposed_moments_in_the_atoms'_spheres_muB": {"r²SCAN+rVV10": [0.7, -0.55], "HSE06+D3(BJ)": [0.83, -0.72], "rev-vdW-DF2": [0.34, -0.17], "RPBE+D3(0)": [0.47, -0.29]}, "gap_between_the_cells_levels_at_Γ_eV": {"r²SCAN+rVV10": 0.48, "HSE06+D3(BJ)": 1.09}, "energy_of_deforming_the_sheet_alone_eV": 1.9}, "path": {"about": "In r²SCAN+rVV10 on the quicker settings and the coarser mesh, with the smearing's entropy. Here energies count from the first image, in which the gas is already near the sheet. The images include the saddles that were climbed. The others are only roughly relaxed, on springs, and can lie a few per cent over those. Of two humps that mirror each other only one was climbed. ", "images_height_A": [4.28, 3.72, 3.16, 2.6, 2.05, 1.56, 1.17, 0.86, 0.57, 0.28, -0.32, -0.73, -0.93, -1.24, -1.49, -1.8, -2.19, -2.69, -3.19, -3.71, -4.24, -4.83], "images_eV": [0.0, -0.07, -0.15, -0.24, -0.48, -0.68, -0.73, -0.35, 0.29, 1.35, 1.77, 1.75, 1.79, 1.31, 0.29, -0.34, -0.66, -0.57, -0.34, -0.23, -0.15, -0.06, 0.02], "images_tilt_degrees": [86, 86, 86, 65, 47, 35, 41, 66, 96, 97, 79, 95, 103, 82, 88, 120, 147, 143, 133, 103, 97, 103, 97], "saddles": [{"height_A": -0.73, "eV": 1.79}]}, "structures": {"about": "Cartesian positions in Å, from r²SCAN+rVV10, of the guest and then of 24 of the sheet's atoms about its way.", "cell": [[14.29, 8.25, 0.0], [-14.29, 8.25, 0.0], [0.0, 0.0, 17.0]], "empty": ["Mo 3.17 0.05 -0.02", "S 4.70 -0.86 1.54", "S 4.72 -0.91 -1.57", "S -3.02 1.74 1.44", "S -3.20 1.85 -1.70", "S 1.17 -0.68 0.84", "Mo -1.60 2.76 -0.20", "S 0.07 1.60 -1.21", "Mo 1.65 2.79 -0.08", "S 3.13 1.86 1.54", "S 3.20 1.81 -1.62", "Mo 0.00 -5.52 -0.03", "Mo -1.59 -2.82 -0.08", "S -0.04 -3.64 1.54", "S 0.04 -3.68 -1.62", "Mo 1.54 -2.77 -0.02", "S 3.09 -3.65 1.54", "S 3.15 -3.63 -1.57", "S -3.17 -3.64 1.51", "S -3.14 -3.71 -1.63", "S -4.68 -0.89 1.46", "S -4.79 -0.90 -1.67", "Mo -3.19 0.00 -0.20", "S -1.35 -0.86 -1.21"], "bonded_minimum": ["O -0.01 2.01 1.03", "H 0.02 1.04 1.15", "H 0.07 0.68 -1.62", "Mo 3.18 0.03 -0.01", "S 4.72 -0.87 1.55", "S 4.72 -0.92 -1.57", "S -3.06 1.78 1.46", "S -3.19 1.85 -1.66", "S 1.21 -0.71 0.85", "Mo -1.58 2.76 -0.16", "S 0.05 2.01 -1.89", "Mo 1.60 2.77 -0.11", "S 3.12 1.86 1.51", "S 3.18 1.80 -1.61", "Mo 0.00 -5.53 -0.01", "Mo -1.56 -2.84 -0.03", "S -0.03 -3.69 1.57", "S 0.03 -3.69 -1.60", "Mo 1.54 -2.80 0.00", "S 3.11 -3.67 1.55", "S 3.15 -3.64 -1.56", "S -3.17 -3.66 1.54", "S -3.13 -3.69 -1.59", "S -4.70 -0.91 1.50", "S -4.76 -0.90 -1.63", "Mo -3.19 0.01 -0.12", "S -1.28 -0.80 -1.02"], "top_of_the_path": ["O 0.39 -1.16 -0.64", "H 0.42 -0.36 -0.06", "H -0.14 -0.95 -1.47", "Mo 3.27 -0.01 0.22", "S 4.88 -0.89 1.69", "S 4.73 -0.92 -1.45", "S -3.01 1.64 1.32", "S -3.20 1.89 -1.78", "S 1.69 -0.90 1.66", "Mo -1.59 2.81 -0.21", "S 0.05 1.61 -1.19", "Mo 1.62 2.81 0.02", "S 3.15 1.92 1.65", "S 3.16 1.71 -1.47", "Mo 0.00 -5.48 -0.06", "Mo -1.72 -2.74 -0.39", "S -0.17 -3.51 1.39", "S 0.12 -3.68 -1.67", "Mo 1.69 -2.74 0.06", "S 3.17 -3.70 1.64", "S 3.22 -3.60 -1.53", "S -3.16 -3.54 1.34", "S -3.26 -3.79 -1.79", "S -4.66 -0.92 1.33", "S -4.96 -0.91 -1.79", "Mo -3.26 -0.07 -0.41", "S -1.94 -1.05 -2.07"]}, "notes_on_the_results": {"doubts": ["Another proposed path gave no reliable top, and could be lower."]}, "run_times": ["r²SCAN+rVV10 relaxations of the perfect sheet's unit in VASP, at eight lattice constants (3 atoms): 1,317 s on 8 vCPUs (AMD EPYC).", "r²SCAN+rVV10 relaxation in VASP, with any trials of other spin states, 6 runs (77 to 80 atoms): 668 to 6,881 s each on 32 vCPUs (AMD EPYC, Intel Xeon).", "r²SCAN+rVV10 relaxation in VASP, with any trials of other spin states (3 atoms): 185 s on 8 vCPUs (AMD EPYC).", "a search for resting places and paths, by the learned potential PET-MAD-S 1.6 (80 atoms): 1,954 s on 8 vCPUs (Intel Xeon).", "r²SCAN+rVV10 relaxation of one image across its path, in VASP, 76 runs (80 atoms): 506 to 11,797 s each on 16 vCPUs (AMD EPYC, Intel Xeon).", "r²SCAN+rVV10 search for a saddle in VASP, with the guest's vibrations and any trials of other spin states there, 3 runs (80 atoms): 7,526 to 30,056 s each on 32 vCPUs (AMD EPYC).", "r²SCAN+rVV10 search for a saddle in VASP, which didn't settle, 3 runs (80 atoms): 10,260 to 25,644 s each on 32 vCPUs (AMD EPYC, Intel Xeon).", "single points in VASP, with any trials of other spin states, by r²SCAN+rVV10, rev-vdW-DF2, RPBE+D3(0), 3 runs (77 to 80 atoms): 5,140 to 18,190 s each on 16 vCPUs (AMD EPYC, Intel Xeon).", "single points in VASP, with any trials of other spin states, by r²SCAN+rVV10, HSE06+D3(BJ), 3 runs (77 to 80 atoms): 2,156 to 14,695 s each on 32 vCPUs (AMD EPYC).", "single points in VASP, with any trials of other spin states, by r²SCAN+rVV10 (77 atoms): 7,404 s on 16 vCPUs (Intel Xeon).", "the guest's vibrations by finite differences, in r²SCAN+rVV10, in VASP (3 atoms): 719 s on 8 vCPUs (AMD EPYC).", "single points in VASP, with any trials of other spin states, by r²SCAN+rVV10, rev-vdW-DF2, RPBE+D3(0) (3 atoms): 275 s on 8 vCPUs (AMD EPYC).", "single points in VASP, with any trials of other spin states, by r²SCAN+rVV10, HSE06+D3(BJ) (3 atoms): 217 s on 8 vCPUs (Intel Xeon).", "single points in VASP, with any trials of other spin states, by r²SCAN+rVV10 (3 atoms): 125 s on 8 vCPUs (AMD EPYC)."]}